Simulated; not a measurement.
{"formula": "Cs2ReI4Cl2", "space_group": "C2/m", "property": "electric field gradients and quadrupole couplings", "method": {"name": "r²SCAN+rVV10", "program": "dft", "known_error": "In our tests on 74 crystals, none a known magnet or with a U, 83 quadrupole couplings lay typically 10% from the measured ones, but small ones can be far off, and in four salts with nearly degenerate d orbitals Fe's Mössbauer splittings were mostly 1.6 to 3 times too large."}, "notes": ["The gradients are for atoms at rest. Vzz is the tensor's principal value of largest size. A coupling is the size of eQVzz/h, for the isotope's tabulated quadrupole moment Q (Stone, IAEA, INDC(NDS)-0833, 2021). A site's number counts its element's sites in the structure's order. The gradients are calculated with harder PAW data than usual, which can change the gradients at elements other than Re by about a tenth.", "Spin–orbit coupling is left out, which can move the gradients at and beside Re and I. In our tests it moved some heavy elements' by next to nothing, and Bi's in Bi₂Se₃ by over half.", "The gradients are those of the magnetic state, whose order, uneven filling of the orbitals or slight distortion can give a site a gradient or an asymmetry that the structure's symmetry forbids. Where it makes a site's atoms differ, the largest is given. An NQR line leaves out the hyperfine field of that order, which would split it.", "The remaining notes are on the crystal's structure and ground state.", "Without a U, the gap in r²SCAN+rVV10 of a compound with moments on an open d shell can be several times too narrow.", "With spin–orbit coupling a gap in r²SCAN+rVV10 is usually too narrow, so it needn't be nearer the real one than the gap without.", "The magnetic orders were compared without spin–orbit coupling, which is strong on Re, and can change which is lowest.", "r²SCAN+rVV10 can choose the wrong magnetic order, or give one to a crystal that really has none."], "structure": {"cell": {"a": 10.78, "b": 11.277, "c": 7.792, "beta": 133.85}, "sites": [["Cs", "4h", 0, 0.2287, 0.5], ["Re", "2a", 0, 0, 0], ["I", "4g", 0, 0.2432, 0], ["I", "4i", 0.2686, 0, 0.4857], ["Cl", "4i", 0.1983, 0, 0.9596]], "relaxed_in": "r²SCAN+rVV10", "starting_structure": "a calculated one from the Alexandria database"}, "values": {"sites": {"Cs": {"Vzz_1e21_V_per_m2": -0.49, "asymmetry": 0.58, "isotope": "133Cs", "quadrupole_coupling_size_MHz": 0.041, "highest_NQR_line_MHz": 0.008}, "Re": {"Vzz_1e21_V_per_m2": -13.2, "asymmetry": 0.02, "Vzz_axis": "towards a neighbouring Cl", "isotope": "187Re", "quadrupole_coupling_size_MHz": 620, "highest_NQR_line_MHz": 186}, "I1": {"Vzz_1e21_V_per_m2": 50.2, "asymmetry": 0.04, "isotope": "127I", "quadrupole_coupling_size_MHz": 835, "highest_NQR_line_MHz": 250}, "I2": {"Vzz_1e21_V_per_m2": 50.3, "asymmetry": 0.05, "isotope": "127I", "quadrupole_coupling_size_MHz": 836, "highest_NQR_line_MHz": 251}, "Cl": {"Vzz_1e21_V_per_m2": 14.4, "asymmetry": 0.0, "isotope": "35Cl", "quadrupole_coupling_size_MHz": 28.5, "highest_NQR_line_MHz": 14.3}}}, "ground_state": {"method": "r²SCAN+rVV10", "program": "dft", "energy_above_hull_meV_per_atom": 22, "magnetic_order": "antiferromagnetic"}, "notes_on_the_results": {"notes": ["By Löwdin's projections, Re's d orbitals hold 5.48 electrons, and dxy + dx²−y² − (dxz + dyz)/2 − dz² is +0.14, with z along the axis of Vzz. These counts move charge from anions to cations, so they compare only between sites with like neighbours, and to about 0.03 electron. A positive imbalance makes Vzz more positive, but uneven p orbitals, which aren't counted, often outweigh it."]}, "run_times": {"this_property": ["r²SCAN+rVV10 single point with electric field gradients (18 atoms, 64 k-points, spin-polarised, 800 eV cutoff): 6.0 min on 16 vCPUs (Intel Xeon).", "r²SCAN+rVV10 single point (18 atoms, 64 k-points, spin-polarised): 90 s on 16 vCPUs (Intel Xeon).", "Together these used 2.0 vCPU-hours."]}}